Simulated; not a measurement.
{"film": "amorphous In–Ga–Zn oxide (In:Ga:Zn = 4:1:1)", "defect": "one H in an oxygen vacancy", "method": "Plane-wave PAW DFT in VASP 6.6.1, with the potentials In_d, Ga_d_GW, Zn, O and H, at 450 eV, in a periodic amorphous cell of about 72 metal atoms, made self-consistent at the one k-point (¼, ¼, ¼). Each run begins with a rough one in PBEsol, which in a charged cell gives a BRMIX warning, as it starts from neutral atoms. Every run is a single point at a structure that r²SCAN relaxed in our DFT code, in a cell that a learned potential had quenched. A defect's structure is a minimum from a search about one site. It needn't be the lowest there, nor its charge the stable one. The cell has one defect for about 100 O, and a uniform background cancels any charge. Its O are matched to the perfect film's by the least movement, which also names any vacant site, and a distance from the defect is from the nearest of that site and its H. r²SCAN and LAK are meta-GGAs, and HSE06 is a screened hybrid. A quadrupole coupling, as NMR sees it, is C_Q = eQV_zz/h, where V_zz is the largest principal value in size of the electric field gradient at the nucleus, with the atoms at rest and no spin. η is that tensor's asymmetry, from 0 to 1, and near 1 the sign of C_Q means little. Q is 2.85783 for ²H, −25.58 for ¹⁷O, 772 for ¹¹⁵In, 107 for ⁷¹Ga and 122 for ⁶⁷Zn, in mb (Pyykkö, Mol. Phys. 116, 1328, 2018), the last good to 8%. The cores are frozen, so their polarisation is left out. The atoms described are any H, any hydroxyl's O, the nearest metal to any H on metal and, where electrons are trapped, the nearby metal or pair of metals whose spheres gain most s electrons in r²SCAN. Beside an H, those must also match the metals that hold the electrons in our DFT code. If that leaves no O or no metal, the most changed one is added, which is that within 4 Å whose 1s level the defect moves most, up or down. In, Ga and Zn count as bonded to O within 2.65, 2.35 and 2.5 Å, and to H within 2.45, 2.2 and 2.25, and H to O within 1.3.", "film's_making": "The film is modelled by 7 cubic, periodic and stoichiometric cells of 174 atoms, with no surface and no hydrogen of their own. A learned potential cooled each from a melt, at 10 K/ps from 1,900 to 700 K, at no pressure. 1 more of this film's cells was dropped for beginning to crystallise. r²SCAN relaxed the cells to zero pressure, though a cube keeps a shear stress of about 1 GPa, and aged them: it put a vacancy (neutral, and +2) or a proton at each O, or a hydride beside each metal atom, relaxed, undid that and relaxed again, and kept any form that was over 0.04 eV lower with no O–O or metal–metal bond. A wider search can still find lower ones. A sputtered or ALD film isn't made so, and its structure may differ.", "known_errors": "Against PySCF's r²SCAN with all electrons in 11 small molecules, the gradients at In, Ga and Zn were on average 10 to 12% too small with the usual potentials, and 2 to 4% with semicore ones, which free the next s and p shells. With either they were about 4% too small at O, and 3% too large at H. In four cells of amorphous InGaZnO₄, semicore potentials raised In's by 10%, Ga's by 9% and Zn's by 4%. No value here is corrected for that. In five defects' cells with the usual potentials, a cutoff of 600 eV or four k-points moved an element's in r²SCAN by under 1% on average. No larger cell was tried, and no second code has repeated a film.", "lab_check": "Against seven measured couplings of Zn, Ga and O in crystalline oxides and hydroxides, r²SCAN's median miss was 20%, which misses our bar of 15%, LAK's 20% and HSE06's 18%. r²SCAN's were 20 to 26% too small at three Ga, 43% at the one Zn, and up to 17% too large at three O. With semicore potentials, which we tried afterwards, its median miss was 18%. We found none at In or H, or in a film.", "series": "Quadrupole couplings: single H atoms in oxygen vacancies in amorphous In–Ga–Zn oxide (In:Ga:Zn = 4:1:1)", "cell": {"name": "cell 1, site 140", "atoms_with_no_defect": "In48 Ga12 Zn12 O102", "side_Å": 13.16, "film's_density_g/cm³": 6.37}, "charge": "+1", "hydrogen_is": "H on metal", "metals_about_the_vacant_site_in_the_perfect_film": "InGa2", "atoms_within_4_Å_of_the_defect_or_described_below,_by_their_numbers_in_this_cell,_xyz_in_Å": "the vacant site: 0.35 -0.14 -0.20; H 173: 0.00 0.00 0.00; Ga 51: -0.24 1.54 0.23; In 5: 2.38 -0.35 0.82; O 111: 0.99 -0.59 2.38; Ga 50: -0.54 -1.57 -2.29; O 159: -2.06 -0.91 -1.52; O 169: 2.06 1.72 0.82; O 115: -0.06 -2.81 -1.09; O 88: 0.36 2.55 -1.22; O 158: -0.57 2.09 2.02; O 96: -2.07 2.12 -0.31; O 161: 0.35 -0.46 -3.41; In 15: -3.08 -1.18 0.40; O 114: -1.63 -2.61 1.33; O 97: 2.72 -2.47 0.49; In 9: -0.04 -2.31 2.62; O 139: 2.57 -1.96 -2.27; In 17: -2.85 1.07 -1.97; In 28: 0.70 1.17 3.55; O 131: -3.30 0.43 1.97; O 103: 4.29 -0.17 -0.22; Ga 48: 2.17 -0.83 -3.62; In 33: 1.83 -3.74 -1.13", "about_this_form": ["A wider search in r²SCAN has since found a lower form at this site and charge."], "nuclei": [{"nucleus": "²H of atom 173", "is": "an H on metal", "neighbours_(and_how_many_O_each_metal_has)": "Ga at 1.58 Å (3 O); nearest O at 2.65 and 2.72 Å", "C_Q_MHz": {"r²SCAN": 0.069, "LAK": 0.072, "HSE06": 0.07}, "η": {"r²SCAN": 0.12, "LAK": 0.13, "HSE06": 0.12}}, {"nucleus": "¹⁷O of atom 161", "is": "the most changed O within 4 Å", "neighbours_(and_how_many_O_each_metal_has)": "Ga at 1.82 Å (4 O), Ga at 1.87 Å (4 O), Zn at 2.05 Å (4 O)", "from_the_defect_Å": 3.23, "in_the_perfect_film": "Ga at 1.85 Å (4 O), Ga at 1.86 Å (4 O), Zn at 1.99 Å (4 O)", "moved_from_there_Å": 0.17, "in_the_perfect_film_in_r²SCAN": {"C_Q_MHz": 5.47, "η": 0.38}, "C_Q_MHz": {"r²SCAN": 5.23, "LAK": 4.79, "HSE06": 5.44}, "η": {"r²SCAN": 0.45, "LAK": 0.48, "HSE06": 0.46}}, {"nucleus": "⁷¹Ga of atom 51", "is": "the nearest metal to an H on metal", "neighbours": "O at 1.87, 1.90 and 2.00 Å; H at 1.58 Å; nearest metal In at 3.05 Å", "from_the_defect_Å": 1.58, "in_the_perfect_film": "O at 1.86, 1.87, 1.90, 2.05 and 2.20 Å; nearest metal In at 3.04 Å", "moved_from_there_Å": 0.17, "in_the_perfect_film_in_r²SCAN": {"C_Q_MHz": 23.0, "η": 0.56}, "C_Q_MHz": {"r²SCAN": 29.0, "LAK": 29.2, "HSE06": 29.7}, "η": {"r²SCAN": 0.41, "LAK": 0.39, "HSE06": 0.4}}], "other_atoms_within_4_Å": {"columns": "the atom (and its neighbours), its distance from the defect in Å, C_Q in MHz in the perfect film in r²SCAN, the same here in r²SCAN, LAK and HSE06, and η here in r²SCAN", "rows": ["In 5 (5 O, was 6 O) 2.28 146 354 351 373 0.09", "O 111 (In3) 2.64 4.47 5.38 4.99 5.64 0.32", "Ga 50 (4 O) 2.69 -8.2 30.0 30.3 31.3 0.73", "O 159 (In2Ga, was In3Ga) 2.72 -2.19 -3.37 -3.20 -3.52 0.98", "O 169 (In3, was In3Ga) 2.72 3.02 3.20 2.92 3.44 0.92", "O 115 (In2Ga, was In2GaZn) 2.84 -2.87 4.31 4.00 4.50 0.87", "O 88 (In2Ga) 2.85 3.37 3.45 3.23 3.58 0.15", "O 158 (In2GaZn) 2.96 -2.56 2.25 -2.16 2.41 0.99", "O 96 (In3Ga) 2.98 -1.76 -1.36 -1.29 -1.42 0.87", "In 15 (6 O) 3.33 -164 -123 -120 -130 0.90", "O 114 (In3Zn) 3.35 2.95 3.03 2.90 3.17 0.93", "O 97 (In4) 3.39 2.31 -3.40 -3.22 -3.56 0.70", "In 9 (4 O) 3.49 127 161 158 168 0.19", "O 139 (In2Ga) 3.53 4.61 4.63 4.22 4.91 0.85", "In 17 (5 O) 3.62 -329 333 328 351 0.96", "In 28 (5 O) 3.80 -143 -155 -152 -163 0.51", "O 131 (In3Zn) 3.87 -2.33 -2.39 -2.25 -2.49 0.80", "O 103 (In4) 3.93 -2.09 -1.77 -1.66 -1.84 0.20", "Ga 48 (4 O) 3.94 20.1 22.2 22.1 23.0 0.69", "In 33 (6 O) 4.00 -165 171 170 179 0.20"]}, "run_times": ["r²SCAN ground state, with core levels and field gradients, in VASP, 2 runs (174 atoms): 475 to 553 s each on 16 vCPUs (AMD EPYC, Intel Xeon).", "LAK ground state, with core levels and field gradients, in VASP (174 atoms): 759 s on 16 vCPUs (Intel Xeon).", "HSE06 ground state, with core levels and field gradients, in VASP (174 atoms): 2,945 s on 16 vCPUs (Intel Xeon)."]}